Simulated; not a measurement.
{"formula": "YRh2Sb2", "space_group": "P4/nmm", "property": "Bader charges", "method": {"name": "r²SCAN, with Bader's analysis of the density", "program": "our DFT code", "known_error": "In our tests on over 100 crystals, our DFT code's and VASP's mean charges of an element differed by 0.01 e in the median, and by about 0.3 e at most, in perchlorates, where our DFT code's match a calculation with all the electrons."}, "notes": ["Sites are numbered by element in the order of the structure's list, and are given only where an element's atoms differ by 0.05 e or more.", "A Bader charge is not an oxidation state: in a salt it's usually smaller, and in an alloy it also counts how the atoms share the space.", "Our own script averages the atoms' charges, and gives any maximum of the density on a bond between two like atoms of a non-metal or metalloid to those atoms.", "Electrons between the atoms, as in an electride, count as an atom's unless the density has a maximum there.", "The values leave out spin–orbit coupling.", "The remaining notes are on the crystal's structure and ground state.", "The magnetic orders were compared without spin–orbit coupling, which is strong on Rh, and can change which is lowest."], "caution": "The crystal's structure or ground state is in some doubt; see the notes after the results.", "values": {"mean_charges_e": {"Y": 1.77, "Rh": -0.92, "Sb": 0.03}, "charges_of_unlike_sites_e": {"Rh1": -0.76, "Rh2": -1.08, "Sb1": 0.17, "Sb2": -0.1}, "mean_basin_volumes_Å3": {"Y": 17.0, "Rh": 21.3, "Sb": 22.4}}, "structure": {"origin_choice": 2, "cell": {"a": 4.423, "c": 10.654}, "sites": [["Y", "2c", 0.25, 0.25, 0.2363], ["Rh", "2a", 0.75, 0.25, 0], ["Rh", "2c", 0.25, 0.25, 0.6284], ["Sb", "2b", 0.75, 0.25, 0.5], ["Sb", "2c", 0.25, 0.25, 0.8662]], "relaxed_in": "r²SCAN", "starting_structure": "a calculated one from the Open Quantum Materials Database"}, "ground_state": {"method": "r²SCAN", "program": "our DFT code", "energy_above_hull_meV_per_atom": 94, "magnetic_order": "ferromagnetic", "kind_of_order_is_decided_in_this_method": false}, "notes_on_the_results": {"notes": ["The remaining notes are on the crystal's structure and ground state.", "The magnetic order is undecided, since the lowest states are too close to rank with confidence. DFT often gives a metal weak moments that the real one lacks, so this one's may not be real."]}, "run_times": {"this_property": ["Our DFT code, r²SCAN single point with Bader charges (10 atoms, 512 k-points, spin-polarised): 29 s on 16 vCPUs (AMD EPYC)."]}}